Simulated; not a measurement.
{"formula": "TlAlO2", "space_group": "Fd-3m", "property": "band gap under pressure", "method": {"name": "r²SCAN, from cells of slightly less and more volume with the shape and atoms relaxed, at 0 K", "program": "dft", "known_error": "In our tests of r²SCAN on nine mostly stiff crystals without moments, the gap's dE/d ln V was on average 1.0 eV from the measured one and its dE/dP 7 meV per GPa, though a soft crystal's error per GPa can be many times that."}, "notes": ["The slopes leave out spin–orbit coupling, which can change them.", "The remaining notes are on the crystal's structure and ground state.", "A real form can lie above another if it is made at high pressure or temperature. DFT can also misrank two forms, as r²SCAN puts rutile above anatase, and hcp Co above bcc.", "The gap in r²SCAN is typically 20 to 30% too narrow, by our tests.", "With spin–orbit coupling a gap in r²SCAN is usually too narrow, so it needn't be nearer the real one than the gap without."], "caution": "The crystal's structure or ground state is in some doubt; see the notes after the results.", "structure": {"origin_choice": 2, "cell": {"a": 7.997}, "sites": [["Tl", "8a", 0.125, 0.125, 0.125], ["Al", "8b", 0.375, 0.375, 0.375], ["O", "16d", 0.5, 0.5, 0.5]], "relaxed_in": "r²SCAN", "starting_structure": "a measured one from the Crystallography Open Database"}, "values": {"gap_slope_with_pressure_meV_per_GPa": 18.1, "gap_slope_with_log_volume_eV": -1.93, "least_direct_gap_slope_with_log_volume_eV": -2.37, "hydrostatic_bulk_modulus_GPa": 107}, "ground_state": {"method": "r²SCAN", "program": "dft", "energy_above_hull_meV_per_atom": 58, "band_gap_eV": 2.64, "band_gap_with_spin_orbit_eV": 2.01, "magnetic_order": "none"}, "notes_on_the_results": {"notes": ["With 2% less and more volume (steps of 0.02 in ln V), and the shape and atoms relaxed, the pressure changes by +2.22 and −2.05 GPa, which is a bulk modulus of 107 GPa.", "The r²SCAN gap changes by +39 meV when squeezed and by −38 meV when stretched, so dE/d ln V is −1.93 eV and dE/dP is 18.1 meV per GPa.", "The least direct gap changes by +48 meV when squeezed and by −47 meV when stretched, so its dE/d ln V is −2.37 eV and its dE/dP is 22.3 meV per GPa.", "The remaining notes are on the crystal's structure and ground state.", "Its volume ends 7% larger than in the measured structure from which it began, which is beyond the usual error.", "The crystal's relaxation began in space group R-3m with 8 atoms in the primitive cell, and ended within 0.03 Å of the higher symmetry of space group Fd-3m.", "The crystal lies 58 meV per atom above another structure of this formula, one from Alexandria in space group R32."]}, "run_times": {"this_property": ["r²SCAN relaxation in a fixed cell, 4 runs (8 atoms, 7×7×7 k-mesh): from 5 s to 7 s (both of those: 1 step) on 16 vCPUs (AMD EPYC), summing to 25 s.", "r²SCAN relaxation in a fixed cell (8 atoms, 7×7×7 k-mesh, 1 step): 9 s on 4 vCPUs (AMD EPYC).", "r²SCAN single point with band energies, 3 runs (8 atoms, 4×4×4 k-mesh, bands at 39 k-points): 7 s each on 4 vCPUs (AMD EPYC), summing to 21 s.", "Together these used 8.7 vCPU-minutes."]}}